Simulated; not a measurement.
{"formula": "Nb", "space_group": "Im-3m", "property": "electron–phonon coupling and superconductivity", "method": {"name": "Harmonic phonons and their coupling to the electrons by linear response in r²SCAN, without spin–orbit coupling, and then the isotropic Eliashberg equations, with an assumed μ* of 0.13, the conventional value (arXiv:cond-mat/9604124), which we take at the phonons' root mean square energy", "program": "dft", "known_error": "In our tests on 39 superconductors it gave 0.3 to 5.5 times the measured transition temperature, and typically 1.3 times, on 20 its λ was typically 1.5 times the value inferred from experiment, and a few metals that hardly superconduct, or don't, got transitions of up to 12 K."}, "notes": ["The mesh of phonons stands for a supercell 17 Å wide. The electrons' smearing of 0.4 eV, with which the phonons were calculated, can hide a weak charge-density wave.", "Our own script gets the gap at 0 K, which is Δ and not 2Δ, from the isotropic transition by Mitrović's fit, the coherence length from that gap, and the penetration depth from λ and the plasma energy, as means over directions for a crystal without defects."], "caution": "Some of these results are doubtful; see the notes after them.", "values": {"electron_phonon_coupling_lambda": 1.6, "most_strongly_coupled_share_of_the_zone_that_gives_half_of_lambda_percent": 30, "superconducting_temperature_K": 17, "superconducting_temperature_at_other_mu_star_K": {"0.10": 19, "0.16": 14}, "superconducting_temperature_anisotropic_K": 17, "superconducting_temperature_by_mcmillans_formula_K": 14, "superconducting_temperature_by_allen_and_dynes_formula_K": 16, "superconducting_gap_meV": 3.2, "gap_spread_percent": 22, "london_penetration_depth_nm": 34, "coherence_length_nm": 16, "sommerfeld_coefficient_with_phonon_enhancement_mJ_per_K2_per_mol_of_formula_units": 8.5, "states_of_both_spins_at_fermi_level_per_eV_per_atom": 1.39, "plasma_energy_eV": 9.3, "root_mean_square_fermi_speed_1e6_m_per_s": 0.65, "coupling_weighted_logarithmic_mean_phonon_energy_meV": 11, "coupling_weighted_root_mean_square_phonon_energy_meV": 15, "lambda_times_mean_square_phonon_energy_meV2": 370, "phonon_energy_below_which_half_of_lambda_lies_meV": 15, "highest_phonon_energy_meV": 27}, "measured": ["The measured electron–phonon coupling is 1.04, by tunnelling (quoted by Savrasov and Savrasov, arXiv:cond-mat/9604124, 1996).", "The measured superconducting critical temperature is 9.2 K, by SQUID magnetometry, on a single crystal (Sonier et al., arXiv:cond-mat/0505073, 2005).", "The measured Sommerfeld coefficient is 7.6 mJ/K² per mole of formula units, below 10 K, by thermal relaxation calorimetry, on a single crystal (Sonier et al., arXiv:cond-mat/0505073, 2005).", "The coupling isn't measured directly. It is fitted to a tunnelling spectrum, or worked out from the critical temperature with an assumed Coulomb repulsion.", "A measured coefficient includes the enhancement of the electrons' mass by phonons and by spin fluctuations.", "Measured: Sommerfeld coefficient 7.8 mJ/(K²·mol of atoms) (bcc).", "Measured: Sommerfeld coefficient 7.8 mJ/(K²·mol of atoms) (normal state, low-temperature specific heat).", "Measured: Sommerfeld coefficient 7.8 mJ/(K²·mol of atoms) (normal state, critically selected value, low-temperature calorimetry).", "Measured: electron–phonon coupling constant 0.93 (tunnelling, proximity junction data, zero normal-layer gap approximation).", "Measured: electron–phonon coupling constant 1.22 (inversion of superconducting tunnelling spectra).", "Measured: electron–phonon coupling constant 0.97 (empirical, from tunnelling or Tc measurements).", "Measured: plasma energy 7.91 eV (from infrared Drude fit, optical).", "Measured: plasma energy 7.21 eV (from infrared Drude fit, optical).", "Measured: superconducting temperature 9.3 K (crystalline).", "Measured: superconducting temperature 9.2 K (zero field)."], "structure": {"cell": {"a": 3.302}, "sites": [["Nb", "2a", 0, 0, 0]], "relaxed_in": "r²SCAN", "starting_structure": "a measured one from the Crystallography Open Database"}, "ground_state": {"method": "r²SCAN", "program": "dft", "energy_above_hull_meV_per_atom": 0, "magnetic_order": "none"}, "notes_on_the_results": {"notes": ["The anisotropic transition temperature is from equations that let the gap vary over the Fermi surface, and follow the density of states away from the Fermi level. At a quarter of that temperature, the middle 90% of the states at the Fermi level have gaps of 2.72 to 3.39 meV, a spread of 22% of their mean.", "With an eighth of the points on the mesh for the Fermi surface, λ comes out 2% higher, and the transition 0.2 K higher. The full mesh's density of states is within 3% of the converged one. A narrower mesh of phonons, which stands for a supercell 14 Å wide, gave a λ that differs by 2%. Plainly interpolated, some of that run's phonons came out imaginary, and none of this one's do.", "Its λ is over 1.3, and one so large is often overstated. In our test, three compounds with one got about two to four times the λ that measurements give. The resistivity rises with λ."]}, "run_times": {"this_property": ["r²SCAN single point (1 atom, 8×8×8 k-mesh): 1 s on 4 vCPUs (Intel Xeon).", "r²SCAN relaxation, 2 runs (1 atom): 2 s (17×17×17 k-mesh, 2 steps) and 6 s (23×23×23 k-mesh, 4 steps) on 4 vCPUs.", "r²SCAN DFPT electron–phonon coupling with its ground state, Boltzmann resistivity and Eliashberg equations, 2 runs (1 atom): 7.3 min (15×15×15 k-mesh, 5×5×5 q-mesh, 42×42×42 fine k- and q-mesh) and 16 min (18×18×18 k-mesh, 6×6×6 q-mesh, 48×48×48 fine k- and q-mesh) on 16 vCPUs (Intel Xeon).", "Together these used 6.1 vCPU-hours."]}}